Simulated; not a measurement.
{"formula": "MgV6O15", "space_group": "P1", "property": "orbital make-up of the electronic states", "method": {"name": "r²SCAN+U (U = 1 eV on V), with Löwdin's projections of the states", "program": "our DFT code", "known_error": "In our tests on eleven compounds of Cr to Ni, VASP's U, which acts on other orbitals than our DFT code's, gave the d states 1 to 9 points more of the valence edge, in one made the lowest empty state another band's, and moved the d states' centre up by up to 0.4 eV and the anion's p down by up to 0.6 in the five where those were compared, while another choice of orbitals often changes a share by 10 to 60% of itself."}, "notes": ["Our DFT code projects the states on free atoms' orbitals, made orthogonal by Löwdin's method, and our own script averages over energy, so counts and shares are approximate.", "A shell's centre is the mean energy of the middle 80% of its filled states, over all its element's atoms, and its marks are the means around their 10% and 90% points. Its count includes its share of the bonds, so a formally empty shell has one too.", "What a shell has below the lowest energy that is counted, as in the 2s bands of N, O and F, is left out, so its count can be short.", "Energies are from the Fermi level, and states are counted down to −12 eV. A shell may have gaps between its marks, so its centre is a mean and needn't be a level. Weight in a distant band can pull a mark far out, and the centre too.", "The U lowers the filled states of the shell that it acts on and raises the empty ones, so these figures depend on its size.", "Densities of states are of both spins, and are converged to about 5%, except beside narrow peaks and in dips. Those at the Fermi level are averaged over about 0.1 eV, so beside a steep edge they take in its tail.", "The rest of the states lies in shells that aren't named, such as most elements' outer s, or in no orbital, as between the atoms. Most metals' empty p shells aren't projected on, so their neighbours' counts and shares take in part of that weight.", "The remaining notes are on the crystal's structure and ground state.", "r²SCAN+U can choose the wrong magnetic order, or give one to a crystal that really has none.", "A U can give moments to a compound with one d electron that really has none, as it does the metal SrVO₃, and VO₂, whose ions really pair."], "caution": "The crystal's structure or ground state is in some doubt; see the notes after the results.", "structure": {"cell": {"a": 3.593, "b": 7.676, "c": 10.409, "alpha": 65.42, "beta": 81.76, "gamma": 79.77}, "sites": [["Mg", "1a", 0.2411, 0.1025, -0.121], ["V", "1a", 0.2104, 0.6415, 0.161], ["V", "1a", 0.4171, 0.1759, 0.1704], ["V", "1a", 0.3452, 0.5675, 0.8591], ["V", "1a", 0.752, 0.3246, 0.3803], ["V", "1a", 0.8153, 0.9088, 0.6953], ["V", "1a", 0.9466, 0.8767, 0.4002], ["O", "1a", 0.0899, 0.753, 0.2732], ["O", "1a", 0.2139, 0.8169, 1.0018], ["O", "1a", 0.2733, 0.3375, 0.3203], ["O", "1a", 0.3419, 0.4456, 0.043], ["O", "1a", 0.3373, 0.8289, 0.7036], ["O", "1a", 0.4419, 0.9444, 0.3505], ["O", "1a", 0.5045, 0.0945, 0.0452], ["O", "1a", 0.3861, 0.3941, 0.8059], ["O", "1a", 0.665, 0.4171, 0.4917], ["O", "1a", 0.7288, 0.5601, 0.194], ["O", "1a", 0.7617, 0.0618, 0.7768], ["O", "1a", 0.8215, 0.0668, 0.4948], ["O", "1a", 0.8329, 0.6487, 0.8464], ["O", "1a", 0.8966, 0.1765, 0.2146], ["O", "1a", 0.9492, 0.7038, 0.5519]], "relaxed_in": "r²SCAN+U (U = 1 eV on V)", "starting_structure": "a calculated one from the Materials Project"}, "values": {"filled_shells": {"V 3d": {"electrons_per_atom": 2.9, "centre_eV": -5.05, "lower_mark_eV": -6.8, "upper_mark_eV": -1.9}, "O 2p": {"electrons_per_atom": 4.8, "centre_eV": -4.51, "lower_mark_eV": -6.6, "upper_mark_eV": -2.7}}, "states_at_the_fermi_level_per_eV_per_atom": 0.046, "mean_states_per_eV_per_atom_in_ranges_from_the_fermi_level": {"−1.5 to 0 eV": 0.061, "−0.3 to 0 eV": 0.046, "0 to 0.3 eV": 0.051, "0 to 1.5 eV": 0.37}, "shares_at_the_fermi_level_percent": {"V 3d": 77, "O 2p": 22, "the rest": 2}, "states_at_the_fermi_level_per_eV_per_atom_of_its_element": {"V 3d": 0.13, "O 2p": 0.014}}, "ground_state": {"method": "r²SCAN+U", "program": "our DFT code", "energy_above_hull_meV_per_atom": 49, "magnetic_order": "ferrimagnetic", "kind_of_order_is_decided_in_this_method": false}, "notes_on_the_results": {"notes": ["Within 1.5 eV of the Fermi level the density of states, per eV and atom and averaged over about 0.1 eV, is highest (0.90) at +1.35 eV. Unaveraged, it is under 0.002, as in a gap or a very light band, from about −1.80 to −1.00 eV.", "The remaining notes are on the crystal's structure and ground state.", "The crystal's relaxation moved far from the starting structure.", "The magnetic order is undecided, since a last start reached a state below the one that is given, and no other orders were tried there.", "Against the structure on which the magnetic orders were first compared, the lowest one's relaxation strains the crystal by up to 3.5% and shifts atoms by up to 0.48 Å.", "Relaxed from the crystal's structure, a start with parallel spins ends as low or lower, so the magnetic order is in doubt.", "Relaxed from the opposed order's symmetrised structure and larger moments, the crystal reaches a state with parallel spins that lies 5.5 meV per magnetic atom below the state that is given.", "The electrons with a U may settle in several states, and this is the lowest that a search found in this cell.", "The ground state's Fermi level lies about 1.0 eV above a gap of about 0.9 eV, with 2 electrons between them for every 22 atoms.", "The crystal comes out as a metal with its U, which suits insulators: a U favours moments, and an order of charges or orbitals that would open a gap can be missed."]}, "run_times": {"this_property": ["Our DFT code, r²SCAN+U single point with density of states (22 atoms, 200 k-points, 1,330-point k-mesh for the density of states, spin-polarised): 7.7 min on 16 vCPUs (AMD EPYC)."]}}